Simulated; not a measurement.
{"formula": "HfVCl6", "space_group": "P-31c", "property": "effective masses", "method": {"name": "r²SCAN+U+rVV10 without spin–orbit coupling or phonons, as the bare bands' conductivity masses, averaged over each edge's carriers at 300 K", "program": "The DFT code and BoltzTraP2 26.3.1"}, "notes": ["A carrier's mass is the harmonic mean over directions.", "The distance to the next band is the least at one k-point, among the states within 0.1 eV of the edge.", "The masses are averaged over magnetic domains.", "The moments are held in their order, which a real crystal may have lost at 300 K. Another order, even of nearly the same energy, can halve or double a heavy mass.", "Values are capped at 50 mₑ. A heavier mass is only rough, and the interpolation's noise can make it far too light.", "These masses can depend strongly on the U, and with the same U two codes differed by a quarter in one of our tests. Real carriers in such a crystal may hop as small polarons, which are left out.", "The remaining notes are on the crystal's structure and ground state.", "In our tests on five chlorides and bromides, the gap in r²SCAN with a U was up to 1.5 eV too narrow.", "r²SCAN+U+rVV10 can choose the wrong magnetic order, or give one to a crystal that really has none."], "caution": "Some of these results are doubtful; see the notes after them.", "values": {"electron_mass_mₑ": 6.2, "electron_masses_by_direction_mₑ": {"in the ab plane": 4.3, "along c": 48}, "electron_density_of_states_mass_mₑ": 8.0, "effective_density_of_conduction_states_at_300_K_per_cm3": 5.6e+20, "distance_to_the_next_conduction_band_of_its_spin_eV": 0.0, "hole_mass_mₑ": 35, "hole_masses_by_direction_mₑ": {"in the ab plane": 25, "along c": "over 50"}, "hole_density_of_states_mass_mₑ": 25, "effective_density_of_valence_states_at_300_K_per_cm3": 3.1e+21, "distance_to_the_next_valence_band_of_its_spin_eV": 0.0}, "structure": {"cell": {"a": 6.216, "c": 11.705}, "sites": [["Hf", "2c", "1/3", "2/3", 0.25], ["V", "2a", 0, 0, 0.25], ["Cl", "12i", 0.0165, 0.3373, 0.1293]], "relaxed_in": "r²SCAN+U+rVV10 (U = 1 eV on V)", "starting_structure": "a calculated one from the Open Quantum Materials Database"}, "ground_state": {"method": "r²SCAN+U+rVV10", "program": "dft", "energy_above_hull_meV_per_atom": 0, "magnetic_order": "antiferromagnetic", "kind_of_order_is_decided_in_this_method": false}, "notes_on_the_results": {"notes": ["Two bands of one spin meet at the conduction bottom, to within 5 meV.", "Holes: 24.6 mₑ in the ab plane and 230 along c, with a harmonic mean of 35.0. Their density-of-states mass, with all bands and valleys, is 24.7 mₑ. Two bands of one spin meet at the edge, to within 5 meV.", "The magnetic cell is twice as large as the crystal's primitive cell. That folds the bands, so the next band can be the same one, brought from another wavevector.", "The remaining notes are on the crystal's structure and ground state.", "The magnetic order is undecided, since the lowest states are too close to rank with confidence.", "The gap depends on the order: in r²SCAN+U+rVV10 and on the same k-points, another state, with a net moment of 3.0 μB per formula unit, has a gap that is 0.11 eV narrower."], "on_the_method": {"known_error": "We have no test on magnets or on bands as narrow as its electrons' and holes', whose masses depend strongly on the functional and the U, and whose real carriers often hop as small polarons."}}, "run_times": {"this_property": ["r²SCAN+U+rVV10 single point with band energies, 6 runs (32 atoms, 72 k-points, spin-polarised): from 22 s (bands at 1 k-point) to 11 min (bands at 320 k-points) on 16 vCPUs, summing to 17 min.", "BoltzTraP2, band interpolation and Boltzmann transport (32 atoms, 36 bands, 220 irreducible k-points): 9 s on 4 vCPUs (AMD EPYC).", "Together these used 4.5 vCPU-hours."]}}